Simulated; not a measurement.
{"film": "amorphous In–Ga oxide (In:Ga = 1:1)", "defect": "one Cl in place of an O", "series": "Cl atoms in place of O in amorphous In–Ga oxide (In:Ga = 1:1), from site to site", "method": "Plane-wave PAW DFT in our DFT code, at the one k-point (¼, ¼, ¼) and at the film's own fixed lattice. r²SCAN found the structures, with the middle of a smooth cutoff at 330 eV in the searches and then at 540 eV. HSE06, DD-PBE0 and HISS are single points at those structures, at 510 eV. DD-PBE0 has 1/ε∞ = 0.275 of exact exchange, by the film's calculated ε∞, and HISS is a double range-separated hybrid. An even number of electrons was relaxed without spin, and then tested for a lower magnetic state in r²SCAN, but not in the hybrids. \"HSE06, relaxed\" is no single point, but has each structure converged again in HSE06. At each charge DFT relaxed starting structures about the site. Where a first round of those gave a form of the wanted sort, with an even number of electrons, a learned potential proposed more. The lowest form of that sort was taken, which needn't be the lowest in the cell. Where hops were searched, it then settled, step by step, into any lower minimum that it reaches with its charge kept, either over less than 0.2 eV or, if that minimum is no hop away, by a way no higher than its lowest hop. The film wasn't annealed about it. At +1 it's the ion Cl⁻ at the chosen O's site, or within 2.5 Å of it. At −1, r²SCAN searched for a form that traps two further electrons on metals, of which one lies within 4.2 Å of that site or of the ion. Where there is none, or the level (+1/−1) lies over the conduction edge, it's a shallow donor as far as this search shows, and any such trap is at most metastable. Its starts had the ion at or beside its site, so that form and level are for an ion that has had no time to diffuse away. Parting into a neutral vacancy and a distant ion is often lower, and is estimated apart, where both were calculated. That adds the vacancy's formation energy to that of the added ion that is its cell's lowest in r²SCAN, with no interaction or barrier. Charge 0 wasn't searched, since all three traps of one electron that we tested gave it to the band in a larger cell. A formation energy has the Fermi level at the same method's conduction edge, counts Cl from ½Cl₂ and O from ½O₂ at rest, and has Kumagai and Oba's correction for a charge's images. A level (q/q′) is the Fermi level at which those charges' lowest forms tie. Unless they say otherwise, levels are counted from the same method's conduction edge in the perfect cell, with its atoms at rest, so a positive one is in the band. The valence edge is that cell's highest filled level, and a level under it means that the holes would rather be in the band. Two charges' forms may lie at different places, and what is calculated from both then includes the energy of that move. The edges are from a 2×2×2 mesh through Γ. Electrons that spread over more than a quarter of the atoms are the band's, and give no value. Atoms' charges and spins, lengths and harmonic wavenumbers are r²SCAN's, the last with all but the defect's own atoms held. A free energy adds the ideal gases, those atoms' modes and an O₂'s spin states, less the chosen O's three modes for each O of the film that those atoms include or replace, and no other change in the film's vibrations or edges. To see whether the glass itself had relaxed, each of r²SCAN's forms was undone and relaxed, which can miss a gain. A form one hop away wasn't, and may include one. It's the end of a hop that was recorded, and others may end lower. In, Ga and Zn count as bonded to O, F or N within 2.65, 2.35 and 2.5 Å, and to Cl within 0.35 more. Two anions are bonded within 2.1 Å, or 2.3 with Cl. A metal's count of O leaves out an added O₂. Its bond to O is broken or made if it passes that length by 0.15 Å on both sides. Coordinates are in Å from the middle of the defect's anions, or from the O that has most of a lone hole, as are a form's distances to the chosen site and to other forms. The film's change leaves out any atom that is added or taken out, with its bonds.", "film's_making": "The film is modelled by 8 cubic, periodic and stoichiometric cells of 180 atoms, with no surface and no hydrogen of their own. A learned potential cooled each from a melt, at 10 K/ps from 1,900 to 700 K, at no pressure. r²SCAN relaxed the cells to zero pressure, though a cube keeps a shear stress of about 1 GPa, and aged them: it put a vacancy (neutral, and +2) or a proton at each O, or a hydride beside each metal atom, relaxed, undid that and relaxed again, and kept any form that was over 0.04 eV lower with no O–O or metal–metal bond. A wider search can still find lower ones. A sputtered or ALD film isn't made so, and its structure may differ.", "known_errors": "At 30 sites of ten such defects in three compositions, r²SCAN's search was repeated with up to twice the starts and other random shakes. Of their 55 forms, 51 kept their energy within 0.05 eV. The other four differed by 0.3 to 0.5 eV (20 to 35% of r²SCAN's mean gap), two each way, so a search can miss a lower form. The two that fell were among the five traps beside F or Cl, so the level (+1/−1) may well be too high, there by 0.15 eV. In cells four times as large, relaxed again in r²SCAN at the lower cutoff and with no new search, 55 formation energies moved by 0.13 eV, and 39 levels by 0.12 (root mean squares; both about 9% of that gap). Those of charged added O, of two holes and of two trapped electrons moved by up to 0.5. At the same structures, 16 r²SCAN levels differed in VASP by 0.04 eV, and 47 formation energies by 0.08 (root mean squares; 3 and 6% of that gap). At 15 sites this defect's formation energy at +1 was higher there, by 0.13 eV (9%) on average, for a reason that we haven't traced. From each method's conduction edge, 27 two-electron levels of added O, and of N, F or Cl in an O's place, lay on average 0.60 eV higher in r²SCAN than in the RPA with G₀W₀'s edge, and 0.42 higher in HSE06 (20 and 14% of G₀W₀'s gap). DD-PBE0's and HISS's differed from the RPA's by 2 and 4% of it (root mean squares).", "lab_check": "No energy or level of this defect in an amorphous film was compared with a measurement, so those and their trends with composition are unchecked. In crystals, the enthalpies of making ZnCl₂, GaCl₃ and InCl₃ from their metals' oxides and Cl₂, with O₂ given off, were compared with measured ones, at 298 K and with r²SCAN's harmonic modes. HSE06's were 0.06 eV off for each Cl (a root mean square; 25% of these small enthalpies), within our bar of 0.2 eV, r²SCAN's 28%, DD-PBE0's 24% and HISS's 9%. HSE06's changes between metals were off by 12% of the measured changes, within our bar of 50%. None has dispersion, which would lower these open crystals, so errors may cancel there. HSE06's gap of amorphous InGaZnO₄ is 21% under measured ones, and DD-PBE0's and HISS's are 8 to 9% over.", "cell": {"atoms": "In36 Ga36 O108", "side_Å": 13.21, "film's_density_g/cm³": 6.02}, "site": "cell 5, site 122 (In2Ga2), an O that was chosen at random, apart from its cell's others", "that_O_in_the_perfect_film": {"its_metals_(and_how_many_O_each_has)": "Ga at 1.98 Å (5 O), Ga at 2.04 Å (5 O), In at 2.16 Å (5 O), In at 2.54 Å (5 O)", "Bader_charge_e": -1.31, "electron's_potential_energy_over_the_mean_at_O_eV": -0.16, "atoms_within_3.5_Å_of_it_xyz": "O 0.00 0.00 0.00; Ga 0.22 -1.17 -1.58; Ga -1.18 1.40 -0.90; In 1.94 0.47 0.80; In -1.78 0.11 1.81; O -1.07 -0.03 -2.31; O 0.76 -2.75 -0.50; O -0.48 2.89 0.08; O -2.58 1.34 0.38; O 1.85 -0.63 -2.32; O 2.39 1.79 -0.79; O -0.56 1.54 2.64; O -1.45 -1.84 2.23; O 1.83 -0.24 2.87; O 3.19 -1.26 0.39; In -0.83 -3.24 0.86"}, "cell's_gap_eV": {"r²SCAN": 1.53, "HSE06": 2.55, "DD-PBE0": 3.49, "HISS": 3.51, "HSE06, relaxed": 2.64}, "calculated_static_permittivity_in_the_correction": 12.9, "charges": [{"charge": "+1", "starting_structures": "26", "it_is": "a chloride ion", "its_anions": [{"atom": "Cl", "its_metals_(and_how_many_O_each_has)": "Ga at 2.45 Å (4 O), In at 2.51 Å (4 O), Ga at 2.60 Å (4 O), In at 2.85 Å (5 O)", "Bader_charge_e": -0.65}], "from_the_chosen_site_Å": 0.34, "film's_change": {"furthest_move": "In by 0.53 Å", "move_over_0.5_Å": "1 In"}, "atoms_within_3.5_Å_xyz": "Cl 0.00 0.00 0.00; Ga 0.16 -1.19 -2.13; In 2.39 0.55 0.54; Ga -1.51 1.64 -1.33; O -1.15 0.09 -2.57; In -2.28 0.36 1.67; O 0.68 -2.68 -0.90; O -0.82 1.66 2.37; O -1.78 -1.63 1.84; O -0.71 3.00 -0.30; O -2.78 1.48 0.00; O 1.91 -0.09 2.56; In -0.94 -3.02 0.58; O 2.38 1.89 -1.07; O 1.77 -0.49 -2.65; O 1.00 -2.86 1.69; O 3.25 -1.25 0.00", "its_own_atoms'_wavenumbers_cm⁻¹": [261, 242, 182], "formation_energy_eV": {"r²SCAN": 1.56, "HSE06": 1.77, "DD-PBE0": 2.13, "HISS": 2.11, "HSE06, relaxed": 1.82}, "of_which_the_images'_correction_in_r²SCAN_eV": 0.1, "to_add_for_a_free_energy_eV": {"against": "1 bar of Cl₂ and 0.2 bar of O₂"}}, {"charge": "−1", "starting_structures": "48, of which 41 shared their charge with a band, or had no bond to hold it", "it_is": "a chloride ion, with two electrons trapped near it", "its_anions": [{"atom": "Cl", "its_metals_(and_how_many_O_each_has)": "In at 2.44 Å (4 O), Ga at 2.48 Å (4 O), Ga at 2.51 Å (4 O), In at 2.85 Å (4 O)", "Bader_charge_e": -0.66}], "trapped_electrons": {"of_the_highest_filled_level": "In with 4 O has 22% (and gains 0.61 e), In with 5 O has 11% (and gains 0.30 e)", "closest_of_those_metals": "In–In at 3.08 Å, against 3.60 in the perfect film"}, "from_the_chosen_site_Å": 0.32, "film's_change": {"furthest_move": "O by 1.40 Å", "move_over_0.5_Å": "3 O and 3 In", "bonds_broken": "2 In–O", "bonds_made": "2 In–O and 1 Ga–O"}, "atoms_within_3.5_Å_xyz": "Cl 0.00 0.00 0.00; In 2.34 0.29 0.65; Ga 0.01 -1.37 -2.06; Ga -1.72 1.44 -1.12; O -1.36 -0.13 -2.40; In -2.30 -0.30 1.64; O 0.60 -2.76 -0.87; O -1.00 2.83 -0.07; O -1.13 1.31 2.48; O 2.39 1.66 -0.99; O 1.65 -0.41 2.67; O 1.53 -0.57 -2.72; O -2.95 1.16 0.22; In -1.12 -3.04 0.90", "its_own_atoms'_wavenumbers_cm⁻¹": [298, 222, 166], "trapped_electrons'_Kohn–Sham_level_from_the_conduction_edge_eV": {"r²SCAN": 0.16, "HSE06": -0.22, "DD-PBE0": -0.98, "HISS": -0.53, "HSE06, relaxed": -0.73}, "formation_energy_eV": {"r²SCAN": 4.14, "HSE06": 4.2, "DD-PBE0": 3.88, "HISS": 4.39, "HSE06, relaxed": 4.1}, "of_which_the_images'_correction_in_r²SCAN_eV": 0.09, "to_add_for_a_free_energy_eV": {"against": "1 bar of Cl₂ and 0.2 bar of O₂"}}], "between_the_charges'_forms_in_r²SCAN_Å": {"+1 and −1": 0.3}, "levels_from_the_conduction_edge_eV": {"(+1/−1)": {"r²SCAN": 1.29, "HSE06": 1.22, "DD-PBE0": 0.87, "HISS": 1.14, "HSE06, relaxed": 1.14}}, "stablest_of_these_charges_at_the_conduction_edge,_before_any_hop": {"r²SCAN": "+1", "HSE06": "+1", "DD-PBE0": "+1", "HISS": "+1", "HSE06, relaxed": "+1"}, "those_methods_agree_on_it": true, "formation_energy_of_this_site's_bare_vacancy,_before_any_settling_elsewhere,_by_charge_eV": {"+2": {"r²SCAN": 4.12, "HSE06": 4.31, "DD-PBE0": 5.15, "HISS": 5.41, "HSE06, relaxed": 4.38}, "0": {"r²SCAN": 4.23, "HSE06": 4.12, "DD-PBE0": 4.23, "HISS": 4.83, "HSE06, relaxed": 4.08}}, "energy_of_filling_it_from_½Cl₂,_with_electrons_at_the_conduction_edge_eV": {"from charge 0 to +1": {"r²SCAN": -2.67, "HSE06": -2.35, "DD-PBE0": -2.1, "HISS": -2.73, "HSE06, relaxed": -2.27}, "from charge +2 to +1": {"r²SCAN": -2.56, "HSE06": -2.54, "DD-PBE0": -3.02, "HISS": -3.31, "HSE06, relaxed": -2.56}}, "if_it_parts_into_that_vacancy_and_a_distant_ion": {"added_ions_compared_in_this_cell": 1, "formation_energy_of_the_lowest_at_−1_eV": {"r²SCAN": -0.1, "HSE06": 0.04, "DD-PBE0": -0.42, "HISS": -0.59, "HSE06, relaxed": 0.01}, "its_sum_with_the_neutral_vacancy's_eV": {"r²SCAN": 4.13, "HSE06": 4.17, "DD-PBE0": 3.81, "HISS": 4.24, "HSE06, relaxed": 4.09}, "that_sum_over_the_searched_form_at_−1_eV": {"r²SCAN": -0.02, "HSE06": -0.03, "DD-PBE0": -0.07, "HISS": -0.14, "HSE06, relaxed": -0.01}, "level_(+1/−1)_with_that_sum,_from_the_conduction_edge_eV": {"r²SCAN": 1.28, "HSE06": 1.2, "DD-PBE0": 0.84, "HISS": 1.07, "HSE06, relaxed": 1.14}}, "notes": ["At charge −1, in r²SCAN and HSE06, the highest filled level lies over the conduction edge or within 0.3 eV of it, so in a larger cell the band may take its electrons.", "In r²SCAN, HSE06, DD-PBE0, HISS and relaxed HSE06 it's a shallow donor here, unless the ion can leave its site behind, and this form at −1 is at most metastable."], "note_on_the_runs": "A run of rough relaxations has up to four, with the time of all and the steps of the longest.", "run_times": ["rough r²SCAN relaxations of a search, in our DFT code, 30 runs (180 atoms): 116 to 1,736 s each on 4 vCPUs (AMD EPYC, Intel Xeon).", "relaxations with a learned potential, and not DFT (180 atoms): 6 s on one shared H100.", "r²SCAN relaxation and single point, in our DFT code, 4 runs (180 atoms): 236 to 551 s each on 8 vCPUs (AMD EPYC, Intel Xeon).", "single points in HSE06, DD-PBE0, HISS, with the search for lower states, in our DFT code, 2 runs (180 atoms): 51 to 70 s each on one H100.", "HSE06 relaxation and single point, in our DFT code, 2 runs (180 atoms): 26 to 40 s each on one H100.", "r²SCAN force constants by finite differences, in our DFT code, 3 runs (180 atoms): 231 to 284 s each on 8 vCPUs (AMD EPYC).", "the molecule Cl₂ in each method, with its modes, in our DFT code (2 atoms): 314 s on 8 vCPUs (Intel Xeon).", "the molecule O₂ in each method, in our DFT code (2 atoms): 256 s on 8 vCPUs (AMD EPYC).", "rough r²SCAN relaxations of a search, in our DFT code (180 atoms): 52 s on 8 vCPUs (AMD EPYC).", "single points in HSE06, DD-PBE0, HISS, with the search for lower states, in our DFT code (180 atoms): 41 s on one H200.", "HSE06 relaxation and single point, in our DFT code (180 atoms): 33 s on one H200.", "single points in r²SCAN, HSE06, DD-PBE0, HISS, with the search for lower states, in our DFT code (180 atoms): 144 s on one H200.", "single points in HSE06, with the search for lower states, in our DFT code (180 atoms): 40 s on one H200."]}